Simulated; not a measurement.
{"formula": "CsH5I2O6F4", "space_group": "P2_1/c", "property": "spin–orbit splittings at the band edges", "method": {"name": "r²SCAN with spin–orbit coupling", "program": "dft", "known_error": "In our tests on 11 semiconductors with no atom heavier than tellurium, r²SCAN's split-off energies were typically 5% under the measured ones (in Carrier and Wei, arXiv:cond-mat/0403409), while its gaps are usually too narrow, and its spin splittings have had only one test against measurement (Sakano et al., arXiv:1205.3005)."}, "notes": ["The bands, and so the gap, were made self-consistent with spin–orbit coupling, with no atom moved.", "The crystal has an inversion, which with time reversal keeps every level twofold, so no band's spins are split.", "Coordinates of k are in the reciprocal axes of the conventional cell.", "The remaining notes are on the crystal's structure and ground state.", "The gap in r²SCAN is typically 20 to 30% too narrow, by our tests.", "With spin–orbit coupling a gap in r²SCAN is usually too narrow, so it needn't be nearer the real one than the gap without."], "structure": {"cell": {"a": 4.501, "b": 7.914, "c": 13.92, "beta": 91.22}, "sites": [["Cs", "2a", 0, 0, 0], ["H", "2c", 0, 0, 0.5], ["H", "4e", 0.1696, 0.0751, 0.3933], ["H", "4e", 0.1878, 0.5778, 0.1048], ["I", "4e", 0.4859, 0.1892, 0.7058], ["O", "4e", 0.0044, 0.5992, 0.0659], ["O", "4e", 0.095, 0.2181, 0.7033], ["O", "4e", 0.486, 0.0273, 0.3363], ["F", "4e", 0.4824, 0.0947, 0.8396], ["F", "4e", 0.5091, 0.241, 0.0678]], "relaxed_in": "r²SCAN", "starting_structure": "a measured one from the Crystallography Open Database"}, "values": {"r²SCAN_gap_without_the_coupling_eV": 4.53, "r²SCAN_gap_with_the_coupling_eV": 4.4, "valence_top_at": "zone-boundary point k = (0.5, 0, 0)", "conduction_bottom_at": "zone-boundary point k = (0.5, 0, 0)", "valence_spin_splitting_meV": 0, "valence_spin_splitting_coefficient_α_eV_Å": 0, "conduction_spin_splitting_meV": 0, "conduction_spin_splitting_coefficient_α_eV_Å": 0}, "ground_state": {"method": "r²SCAN", "program": "dft", "energy_above_hull_meV_per_atom": 0, "magnetic_order": "none"}, "notes_on_the_results": {"notes": ["Without the coupling, neither edge is a threefold level that lies clear of the other bands, so no split-off energy is given."]}, "run_times": {"this_property": ["r²SCAN+SOC single point with band energies (36 atoms, 24 k-points, with a search for the band edges over many further k-points): 41 s on 16 vCPUs (AMD EPYC)."]}}